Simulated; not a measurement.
{"material": "amorphous SiO₂/largely crystalline HfO₂ with an oxide layer of 75% Sc and 25% La", "family": "dipole layers between amorphous silica and largely crystalline hafnia", "design": {"dopant": "La", "codopant": "Sc", "share": 75}, "added_cations_1e14_per_cm2": {"La": 1.81, "Sc": 5.44}, "method": "Learned potentials made this structure. NEP89 quenched the two films, and PET-MAD relaxed them, and then, with every mass set to 25 u, melted the middle of the stack at 5000 K, held it at 3200 K for 4.5 ps, cooled it to 1400 K in 9 ps and then to 100 K, and relaxed it. r²SCAN at 500 eV (PAW, Γ point, dipole correction) then relaxed it for up to 12 steps, towards 0.12 eV/Å. Atoms tagged 0 stayed where the potentials put them, and those tagged 2 moved as one body. The undoped stacks' and crystalline oxides' values were calculated beforehand in the DFT code, with the same PAW files. A threshold shift is the vacuum step of a blank, which is the same stack with a layer of HfO₂, less this stack's.", "check_against_measurements": "This method missed its check: for six elements, differences between mean shifts were 0.32 V off, where 0.25 was allowed and predicting no change gives 0.44. That supports a large change's direction, and not its size. The other quantities are unchecked. Measured with Sc alone, in other stacks: −0.05 V for a whole film of its oxide, with fixed charge taken out (Adachi et al., ECS Transactions 11(4), 157, 2007).", "limits": "There is no silicon channel, gate metal or fixed charge, and the layer was put at the interface by hand. The potentials have no explicit long-range electrostatics. PET-MAD's energies favour large dipoles more than r²SCAN's do, so it probably exaggerates differences between layers. The slab's free faces can set its gap. The melt's height is fixed by an assumed volume for each oxide, which the added thickness mostly repeats.", "note": "This is one small glass. Its step scatters from glass to glass by 0.6 to 1.2 V, depending on the layer, so only the mean of many is a prediction. A state's shares are as the DFT code divides it among the atoms, and another division would give other shares.", "zero_of_the_shifts": "The blank only adds HfO₂ to HfO₂, which should shift nothing, yet its vacuum step lies 0.26 ± 0.05 V from that of the stack with no layer, for an unknown cause. So the zero of these shifts is unsure by about that much, and those from the blank were mostly more negative than the measured ones.", "threshold_shift_of_all_cells_V": {"mean": -0.344, "standard_error": 0.061, "cells": 128, "mean_from_the_stack_with_no_layer": -0.079}, "r2SCAN": {"vacuum_step_hafnia_less_silica_eV": -1.534, "slab_gap_eV": 4.161, "highest_filled_state_shares": {"O": 0.95, "Si": 0.0, "Hf": 0.04, "Sc": 0.01, "La": 0.0}, "lowest_empty_state_shares": {"O": 0.39, "Si": 0.0, "Hf": 0.61, "Sc": 0.01, "La": 0.0}, "threshold_shift_V": 0.304, "largest_force_left_eV_per_angstrom": 0.129, "dopants": {"La": {"effective_coordination_number": 5.78, "oxygen_bond_angstrom": 2.476, "share_of_its_oxygens_on_Si": 0.38, "share_of_its_oxygens_on_Hf": 0.62}, "Sc": {"effective_coordination_number": 4.85, "oxygen_bond_angstrom": 2.073, "share_of_its_oxygens_on_Si": 0.42, "share_of_its_oxygens_on_Hf": 0.58}}, "Si_O_Si_bridges": 41, "oxygens_on_one_Si": 13, "O_O_bonds": 0}, "structure_from_the_learned_potentials": {"cell_angstrom": [10.5, 10.5, 29.0], "elements": "O Si O O Si Si O O O O O Si O Si O Si O O Si O O O O Si Si O Si O Si O Si O O O Si Si O O Si O O O Si O Si O Si Si Si O O O Si Si O O O Si O O O O O O O Si O O O O O O O O O Hf Hf O O O O O O O O Hf O O O O O O O Hf O O O O O O Hf Hf O O O O Hf O Hf Hf O O O Hf Hf O O O O Hf O O O Hf O Hf O O O Hf Hf Hf O Hf O Hf O Hf Hf Hf Hf O O Hf Sc O O O O O O La Sc Sc O O O O Sc Sc O La O Sc", "tags": "10000011001001100010110110111100101010111001000100110000111000100000101021221112222212211222121221111221111112211112122111212222222222111122111111111111111111111111", "positions_angstrom": [[8.497, 9.499, 9.736], [5.124, 1.172, 6.306], [5.323, 3.706, 8.644], [8.865, 1.651, 6.009], [7.66, 2.62, 6.528], [10.136, 1.412, 6.979], [6.548, 10.164, 11.404], [1.709, 9.873, 10.536], [8.237, 4.099, 6.276], [4.528, 6.225, 8.65], [5.491, 6.936, 12.338], [8.641, 9.618, 8.136], [7.549, 8.554, 5.285], [4.762, 1.499, 14.42], [2.57, 5.258, 16.366], [0.167, 6.698, 8.67], [8.772, 8.165, 7.434], [3.753, 8.69, 9.111], [2.968, 10.061, 9.572], [9.89, 0.076, 7.858], [9.471, 4.147, 10.104], [5.189, 1.325, 12.849], [0.75, 8.021, 7.874], [9.226, 5.508, 10.934], [5.01, 6.843, 13.901], [2.434, 0.303, 8.17], [6.698, 7.05, 11.256], [7.827, 8.019, 11.859], [2.444, 3.449, 10.858], [3.507, 4.412, 10.203], [5.025, 7.752, 8.695], [9.002, 6.321, 5.466], [6.078, 1.981, 10.413], [10.246, 2.674, 8.008], [8.041, 9.526, 11.311], [6.013, 2.256, 8.841], [9.159, 10.099, 12.288], [3.163, 4.462, 7.247], [10.274, 2.844, 9.622], [9.796, 5.273, 12.428], [4.068, 0.406, 10.512], [3.552, 1.296, 5.926], [1.809, 5.321, 6.945], [2.336, 2.809, 12.248], [9.44, 5.14, 6.494], [1.423, 5.681, 8.498], [2.34, 0.419, 6.56], [10.41, 5.238, 13.939], [8.935, 7.883, 5.826], [7.305, 10.165, 7.412], [6.231, 6.319, 14.827], [0.562, 3.768, 14.309], [4.047, 4.688, 8.639], [1.264, 8.144, 6.325], [5.156, 1.198, 7.944], [0.493, 4.634, 6.224], [6.141, 7.713, 9.873], [5.425, 0.802, 11.332], [9.967, 1.605, 10.541], [9.471, 5.82, 7.972], [0.996, 1.225, 6.154], [10.416, 8.448, 5.421], [7.598, 5.718, 10.951], [2.024, 6.709, 6.078], [6.22, 2.295, 5.816], [6.49, 9.203, 6.363], [7.465, 2.416, 8.132], [5.609, 8.139, 7.219], [10.117, 6.726, 10.209], [2.268, 9.375, 6.038], [1.392, 3.147, 9.752], [5.518, 10.246, 5.629], [4.525, 5.003, 23.666], [0.494, 4.946, 20.012], [7.009, 10.252, 21.898], [8.484, 3.252, 23.285], [9.69, 6.652, 19.51], [5.696, 8.628, 19.968], [0.793, 6.746, 18.137], [1.759, 3.249, 21.899], [4.527, 8.501, 23.662], [7.006, 3.253, 21.902], [9.732, 3.261, 21.698], [4.527, 1.502, 23.662], [1.837, 8.704, 16.117], [5.894, 5.003, 22.192], [4.485, 10.254, 21.705], [3.258, 5.207, 19.389], [8.42, 5.003, 20.088], [1.76, 6.749, 21.901], [2.085, 1.497, 23.712], [9.779, 1.504, 23.651], [8.152, 2.991, 18.393], [0.646, 5.0, 22.184], [2.914, 10.372, 17.93], [7.339, 8.504, 23.713], [2.084, 4.997, 23.714], [0.128, 1.513, 19.871], [3.132, 8.567, 19.868], [5.549, 1.488, 20.026], [1.635, 1.476, 18.22], [0.649, 8.498, 22.182], [4.481, 6.754, 21.707], [5.631, 4.972, 20.081], [8.462, 8.306, 19.482], [2.992, 1.465, 19.846], [1.82, 2.251, 14.347], [7.944, 8.421, 16.453], [6.964, 8.751, 18.144], [0.65, 1.498, 22.181], [7.34, 1.501, 23.712], [5.562, 3.3, 18.041], [7.21, 4.474, 16.489], [9.565, 10.072, 19.575], [4.267, 3.173, 19.58], [2.085, 8.5, 23.713], [4.262, 8.103, 14.652], [7.008, 6.752, 21.903], [1.762, 10.25, 21.896], [1.762, 4.903, 18.104], [8.736, 5.954, 17.842], [6.136, 6.726, 18.125], [9.778, 5.005, 23.658], [9.65, 3.404, 19.646], [9.78, 8.501, 23.653], [8.485, 6.75, 23.286], [4.48, 3.258, 21.707], [9.732, 6.753, 21.697], [7.338, 5.002, 23.715], [3.23, 3.248, 23.291], [8.486, 10.251, 23.283], [5.897, 1.502, 22.191], [9.735, 10.253, 21.697], [3.232, 10.248, 23.289], [0.414, 8.496, 20.015], [7.036, 4.842, 18.578], [2.844, 3.093, 17.996], [4.447, 6.93, 19.444], [3.231, 6.748, 23.291], [5.898, 8.503, 22.19], [4.311, 10.334, 19.563], [7.973, 0.108, 18.474], [9.226, 5.262, 15.062], [1.811, 8.523, 18.273], [2.45, 6.866, 15.192], [3.848, 5.728, 14.077], [3.594, 7.584, 17.652], [0.227, 3.46, 17.863], [3.782, 2.834, 14.497], [1.245, 1.518, 16.161], [0.311, 10.151, 17.982], [4.851, 4.374, 15.862], [9.087, 3.562, 16.405], [0.374, 0.308, 11.669], [8.672, 1.658, 16.119], [0.813, 0.732, 13.627], [3.705, 0.369, 14.857], [5.482, 10.128, 17.676], [7.867, 6.441, 15.979], [6.883, 1.559, 17.358], [0.877, 6.491, 14.137], [10.119, 10.382, 15.602], [5.898, 1.825, 15.523], [3.811, 9.417, 16.172]]}, "structure_after_r2SCAN": {"cell_angstrom": [10.5, 10.5, 29.0], "elements": "O Si O O Si Si O O O O O Si O Si O Si O O Si O O O O Si Si O Si O Si O Si O O O Si Si O O Si O O O Si O Si O Si Si Si O O O Si Si O O O Si O O O O O O O Si O O O O O O O O O Hf Hf O O O O O O O O Hf O O O O O O O Hf O O O O O O Hf Hf O O O O Hf O Hf Hf O O O Hf Hf O O O O Hf O O O Hf O Hf O O O Hf Hf Hf O Hf O Hf O Hf Hf Hf Hf O O Hf Sc O O O O O O La Sc Sc O O O O Sc Sc O La O Sc", "tags": "10000011001001100010110110111100101010111001000100110000111000100000101021221112222212211222121221111221111112211112122111212222222222111122111111111111111111111111", "positions_angstrom": [[8.565, 9.519, 9.757], [5.124, 1.172, 6.306], [5.323, 3.706, 8.644], [8.865, 1.651, 6.009], [7.66, 2.62, 6.528], [10.136, 1.412, 6.979], [6.516, 10.103, 11.348], [1.69, 9.806, 10.481], [8.237, 4.099, 6.276], [4.528, 6.225, 8.65], [5.359, 7.098, 11.986], [8.641, 9.618, 8.136], [7.549, 8.554, 5.285], [4.658, 1.671, 14.207], [2.551, 5.446, 15.95], [0.167, 6.698, 8.67], [8.772, 8.165, 7.434], [3.753, 8.69, 9.111], [2.96, 10.043, 9.552], [9.89, 0.076, 7.858], [9.052, 4.082, 9.902], [5.21, 1.324, 12.735], [0.75, 8.021, 7.874], [9.064, 5.441, 10.766], [4.978, 7.041, 13.558], [2.434, 0.303, 8.17], [6.692, 7.122, 11.095], [7.832, 7.996, 11.823], [2.312, 3.442, 10.791], [3.441, 4.319, 10.139], [5.025, 7.752, 8.695], [9.002, 6.321, 5.466], [6.126, 1.94, 10.39], [10.246, 2.674, 8.008], [8.025, 9.519, 11.309], [6.013, 2.256, 8.841], [9.091, 10.116, 12.334], [3.163, 4.462, 7.247], [10.079, 2.898, 9.598], [9.639, 5.07, 12.214], [4.055, 0.398, 10.455], [3.552, 1.296, 5.926], [1.809, 5.321, 6.945], [2.337, 2.475, 11.984], [9.44, 5.14, 6.494], [1.423, 5.681, 8.498], [2.34, 0.419, 6.56], [10.443, 5.199, 13.61], [8.935, 7.883, 5.826], [7.305, 10.165, 7.412], [6.233, 6.542, 14.437], [0.536, 3.728, 14.022], [4.047, 4.688, 8.639], [1.264, 8.144, 6.325], [5.156, 1.198, 7.944], [0.493, 4.634, 6.224], [6.271, 7.82, 9.699], [5.416, 0.763, 11.251], [9.914, 1.605, 10.47], [9.471, 5.82, 7.972], [0.996, 1.225, 6.154], [10.416, 8.448, 5.421], [7.463, 5.738, 10.822], [2.024, 6.709, 6.078], [6.22, 2.295, 5.816], [6.49, 9.203, 6.363], [7.465, 2.416, 8.132], [5.609, 8.139, 7.219], [10.045, 6.668, 10.177], [2.268, 9.375, 6.038], [1.031, 3.574, 9.945], [5.518, 10.246, 5.629], [4.561, 5.146, 23.197], [0.515, 5.083, 19.563], [7.045, 10.395, 21.429], [8.52, 3.395, 22.816], [9.699, 6.806, 19.068], [5.716, 8.762, 19.518], [0.771, 6.874, 17.693], [1.796, 3.392, 21.43], [4.563, 8.644, 23.194], [7.042, 3.396, 21.434], [9.768, 3.404, 21.229], [4.564, 1.645, 23.194], [1.807, 8.78, 15.702], [5.93, 5.146, 21.724], [4.521, 10.397, 21.237], [3.273, 5.349, 18.918], [8.442, 5.15, 19.632], [1.796, 6.892, 21.433], [2.121, 1.64, 23.244], [9.815, 1.647, 23.182], [8.128, 3.146, 17.966], [0.682, 5.142, 21.716], [2.88, 10.489, 17.518], [7.375, 8.646, 23.245], [2.12, 5.14, 23.246], [0.131, 1.654, 19.412], [3.128, 8.691, 19.437], [5.598, 1.623, 19.494], [1.612, 1.571, 17.82], [0.685, 8.641, 21.713], [4.517, 6.897, 21.238], [5.65, 5.142, 19.634], [8.454, 8.45, 19.064], [3.027, 1.593, 19.426], [1.815, 2.175, 14.104], [8.021, 8.617, 16.003], [6.977, 8.866, 17.706], [0.686, 1.641, 21.712], [7.376, 1.644, 23.244], [5.546, 3.512, 17.617], [7.237, 4.651, 16.045], [9.543, 10.198, 19.142], [4.25, 3.327, 19.126], [2.121, 8.643, 23.244], [4.235, 8.325, 14.234], [7.044, 6.895, 21.434], [1.798, 10.393, 21.427], [1.743, 5.033, 17.659], [8.659, 6.232, 17.436], [6.096, 6.877, 17.645], [9.814, 5.147, 23.19], [9.649, 3.554, 19.189], [9.816, 8.644, 23.185], [8.521, 6.893, 22.817], [4.516, 3.4, 21.239], [9.768, 6.896, 21.228], [7.374, 5.145, 23.247], [3.266, 3.391, 22.823], [8.522, 10.394, 22.814], [5.933, 1.644, 21.722], [9.771, 10.396, 21.228], [3.268, 10.391, 22.82], [0.415, 8.627, 19.576], [7.046, 5.021, 18.14], [2.797, 3.218, 17.581], [4.447, 7.076, 18.99], [3.268, 6.891, 22.823], [5.934, 8.646, 21.722], [4.315, 10.456, 19.11], [7.942, 0.236, 18.074], [9.36, 5.42, 14.802], [1.778, 8.642, 17.842], [2.386, 7.001, 14.72], [3.844, 5.907, 13.73], [3.605, 7.767, 17.214], [0.166, 3.665, 17.404], [3.733, 3.03, 14.155], [1.097, 1.627, 15.874], [0.277, 10.226, 17.568], [4.841, 4.567, 15.48], [9.073, 3.629, 15.964], [0.311, 0.251, 11.524], [8.53, 1.758, 15.717], [0.766, 0.664, 13.42], [3.486, 0.628, 14.613], [5.456, 10.205, 17.239], [7.905, 6.593, 15.542], [6.809, 1.709, 17.08], [0.948, 6.427, 13.562], [9.847, 10.425, 15.2], [5.762, 1.966, 15.322], [3.766, 9.516, 15.809]]}, "run_times": ["melt and quench of 2 cells with the learned potential PET-MAD, 64 runs (164 atoms): 1,986 to 5,424 s each on 4 vCPUs (AMD EPYC, Intel Xeon).", "r²SCAN relaxation, 128 runs (164 atoms): 110 to 802 s each on 16 vCPUs (AMD EPYC, Intel Xeon).", "HSE06 single point, 4 runs (164 atoms): 373 to 626 s each on 16 vCPUs (AMD EPYC, Intel Xeon)."]}